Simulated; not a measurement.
{"formula": "MgGa2Se4", "space_group": "R-3m", "property": "relaxed structure and formation energy", "method": {"name": "r²SCAN+rVV10", "program": "dft", "known_error": "On layered crystals in our tests, it missed measured formation enthalpies by 0.08 eV per atom and volumes by 1.9% on average. Its competing phases and elements may have used any of our builds. Put on one zero, their energies agreed within 0.13 meV per atom in nine of ten, but about one magnetic run in fifty ended in another state."}, "notes": ["A learned potential took the relaxation's first steps, and DFT finished it. No distortion of lower symmetry was looked for, except any that an order of spins or orbitals brings, so the crystal may be unstable against one.", "The hull is built from a list of measured and predicted phases of these elements, in the same method. Most of those were relaxed by a learned potential and then loosely by DFT, which in a few left the potential's cell as it was.", "A label such as Se1 counts that element's sites, in the structure's order.", "The formation energy is relative to hcp Mg, α-Ga and trigonal Se."], "caution": "Some of these results are doubtful; see the notes after them.", "values": {"formation_energy_eV_per_atom": -0.914, "energy_above_hull_meV_per_atom": 11, "cohesive_energy_eV_per_atom": 3.58, "band_gap_eV": 0.79, "gap_is_direct": true, "least_direct_gap_eV": 0.79, "density_g_per_cm3": 4.74, "volume_Å3_per_atom": 24.01, "magnetic_order": "none", "dimensions_of_bonding": 2, "is_polar": false, "nearest_neighbours_Å": {"Ga–Se": 2.31, "Mg–Se": 2.65}, "neighbours": {"Mg": "6 Se at 2.65 Å [MgSe₆ octahedron, angles 86 to 94°]", "Ga": "4 Se (1 at 2.31 and 3 at 2.49 Å) [GaSe₄ tetrahedron, angles 103 to 116°]", "Se1": "3 Ga at 2.49 Å", "Se2": "1 Ga at 2.31 Å and 3 Mg at 2.65 Å"}, "shortest_distances_of_other_pairs_Å": {"Mg–Mg": 3.88, "Ga–Ga": 3.88}, "lowest_mixture_of_other_formulas": [{"formula": "Ga2Se3", "space_group": "Cc", "share_of_atoms": 0.714, "formation_energy_eV_per_atom": -0.694, "structure_is_from": "the Materials Project"}, {"formula": "MgSe", "space_group": "Fm-3m", "share_of_atoms": 0.286, "formation_energy_eV_per_atom": -1.473, "structure_is_from": "the Materials Project"}], "energy_above_that_mixture_meV_per_atom": 3}, "measured": ["Measured: band gap 2.2 eV (290 K, optical absorption)."], "structure": {"cell": {"a": 3.885, "c": 38.583}, "sites": [["Mg", "3a", 0, 0, 0], ["Ga", "6c", 0, 0, 0.237], ["Se", "6c", 0, 0, 0.1243], ["Se", "6c", 0, 0, 0.2968]], "relaxed_in": "r²SCAN+rVV10", "before_relaxation": {"source": "a calculated one from the Alexandria database", "space_group": "R-3m", "cell": {"a": 3.948, "c": 40.552}, "sites": [["Mg", "3a", 0, 0, 0], ["Ga", "6c", 0, 0, 0.2408], ["Se", "6c", 0, 0, 0.1196], ["Se", "6c", 0, 0, 0.2986]]}}, "notes_on_the_results": {"notes": ["Through its 6 Se, Mg shares edges with 6 Mg, and corners with 6 Ga. Through its 4 Se, Ga shares corners with 3 Mg and 6 Ga (Ga–Se–Ga 103°).", "The strongest bonds, judged by their lengths, form layers, and the shortest contact between those is Se–Se at 3.96 Å.", "The crystal lies 11 meV per atom above another structure of this formula, one built by analogy with a form of ZnGa₂Se₄, in space group I-4. That structure has a formation energy of −0.925 eV per atom and 25.0 Å³ per atom, and is listed with 7 atoms in its primitive cell. On its own mesh of k-points, that structure's gap is 2.5 eV in r²SCAN+rVV10.", "No moments survive from a start with parallel spins.", "The band gap is direct, at Γ.", "At its size, the gap in r²SCAN+rVV10 is typically 20 to 40% too narrow, by our tests, and can be under half the real one."]}, "run_times": {"relaxation_and_ground_state": ["The learned potential PET-MAD, first guess at the structure, which DFT may not use (7 atoms): 13 s on 4 vCPUs (AMD EPYC).", "r²SCAN+rVV10 single point (7 atoms, 64 k-points, spin-polarised): 10 s on 4 vCPUs (AMD EPYC).", "r²SCAN+rVV10 relaxation (7 atoms, 121 k-points, 8 steps): 17 s on 4 vCPUs (AMD EPYC).", "r²SCAN+rVV10 relaxation (7 atoms, 256 k-points, 2 steps): 10 s on 16 vCPUs (AMD EPYC).", "r²SCAN+rVV10 single point with band energies, 2 runs (7 atoms, 128 k-points): 8 s (bands at 3 k-points) and 16 s (bands at 88 k-points) on 4 vCPUs (AMD EPYC).", "Together these used 6.9 vCPU-minutes."]}}